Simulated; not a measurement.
{"formula": "SrCrVO5", "space_group": "C2/c", "property": "lattice thermal conductivity", "of": {"temperature_K": 600}, "method": {"name": "the phonons' Boltzmann equation with three-phonon, four-phonon and isotope scattering but none by spins, and wave-like tunnelling between branches, on forces from r²SCAN+U", "program": "The DFT code, phono3py 4.13 and FourPhonon 1.3, with our own scripts for the force constants", "known_error": "In our test of r²SCAN near 300 K on 7 crystals with such strongly damped phonons, it was typically a factor of 1.4 from the measured value, and mostly too low. None of those was a metal or a magnet, or held hydrogen."}, "notes": ["The crystal is taken as perfectly ordered, and any mixing of its elements on one kind of site, as in a solid solution, would usually lower the conductivity, and greatly if their masses differ widely.", "The conductivity is a mean over directions, for the perfect lattice as it is at 0 K, whether or not that survives to this temperature.", "The force constants were fitted to the forces in 86 randomly displaced supercells, with Born charges found by perturbation theory with PBEsol+U, on the crystal as relaxed in that, with a U of 2.8 eV on Cr and 2.4 eV on V.", "The forces are those of the antiferromagnetic state that was calculated, at 0 K. Heat that the spins carry is left out, and so is their scattering of phonons. That scattering would lower the lattice's part, above all where the spins are disordered. In our test at 300 K, MnF₂, MnO and MnTe, and NiO and Fe₂O₃ with a U, came out at 0.7 to 1.4 times their measured conductivities, but Cr₂O₃ at 3.4 times.", "The strongest bonds set the cubic forces' share, which says little of a loosely held atom.", "The carriers' medians are weighted by the heat that each mode carries, and that of the free path needn't be the product of the other two. These medians follow whichever modes still carry the heat, so more scattering can raise them.", "Branches are counted from the lowest at each wavevector.", "The phonons' mesh has 490 wavevectors, and a listed mode's share of the heat is that of all its equivalent wavevectors together. The modes nearest Γ also stand for the longer waves that the mesh misses, so their shares, and those of the lowest frequencies, depend on the mesh.", "Tunnelling between branches is in the conductivity, and is left out of the shares of the heat and of the medians.", "An element's sites are numbered in the order in which the structure lists them.", "The heat capacity and the diffusivity too are the vibrations' alone.", "Wavevectors q are in the reciprocal axes of the conventional cell.", "The remaining notes are on the crystal's structure and ground state.", "In our tests on oxides, the gap in r²SCAN with a U missed measured ones by 0.5 eV on average, and was about as often too wide as too narrow.", "r²SCAN+U can choose the wrong magnetic order, or give one to a crystal that really has none."], "caution": "Some of these results are doubtful; see the notes after them.", "structure": {"cell": {"a": 6.864, "b": 9.081, "c": 7.202, "beta": 113.58}, "sites": [["Sr", "4e", 0, 0.3234, 0.25], ["Cr", "4a", 0, 0, 0], ["V", "4e", 0, 0.6861, 0.25], ["O", "4e", 0, 0.0634, 0.25], ["O", "8f", 0.0989, 0.2064, 0.61], ["O", "8f", 0.1901, 0.4283, 0.9108]], "relaxed_in": "r²SCAN+U (U = 1 eV on Cr and 1 eV on V)", "starting_structure": "a calculated one from the Alexandria database"}, "values": {"conductivity_W_per_m_K": 2.4, "conductivity_by_axis_W_per_m_K": {"a": 2.4, "b": 2.2, "c": 2.4}, "principal_conductivities_W_per_m_K": [2.2, 2.2, 3.0], "isotopically_pure_conductivity_W_per_m_K": 2.4, "conductivity_in_100_nm_grains_W_per_m_K": 2.2, "conductivity_by_axis_within_one_100_nm_grain_W_per_m_K": {"a": 2.1, "b": 2.0, "c": 2.2}, "frequency_below_which_heat_is_carried_in_100_nm_grains_cm-1": {"50%": 84, "90%": 388}, "percent_of_heat_by_the_lowest_three_branches_in_100_nm_grains": 54, "lattice_thermal_diffusivity_mm2_per_s": 0.82, "isochoric_heat_capacity_MJ_per_m3_K": 2.95, "heat_carriers": {"median_free_path_nm": 5.9, "median_speed_km_per_s": 3.0, "median_lifetime_ps": 1.9, "percent_of_heat_capacity_that_carries_half_the_heat": 1.3}, "frequency_below_which_heat_is_carried_cm-1": {"50%": 73, "90%": 348}, "percent_of_heat_by_frequency_cm-1": {"0 to 100": 63, "100 to 200": 18, "200 to 300": 7, "300 to 400": 4, "400 to 500": 2, "500 to 600": 0, "600 to 700": 5, "over 700": 1}, "percent_of_heat_by_branch": {"1": 18, "2": 25, "3": 16, "4": 7, "5": 3, "6": 2, "7 to 48": 29}, "modes_that_carry_the_most_heat": [{"branch": 3, "at": "q = (0, 0, 1/7)", "equivalent_wavevectors": 2, "frequency_cm-1": 47, "speed_km_per_s": 6.0, "lifetime_ps": 9.5, "percent_of_heat": 2.7}, {"branch": 2, "at": "q = (0, 0, 1/7)", "equivalent_wavevectors": 2, "frequency_cm-1": 26, "speed_km_per_s": 4.9, "lifetime_ps": 14, "percent_of_heat": 2.6}, {"branch": 2, "at": "q = (0, 1/5, 1/7)", "equivalent_wavevectors": 4, "frequency_cm-1": 41, "speed_km_per_s": 4.2, "lifetime_ps": 8.9, "percent_of_heat": 2.2}, {"branch": 2, "at": "q = (1/7, 0, 0)", "equivalent_wavevectors": 2, "frequency_cm-1": 25, "speed_km_per_s": 3.3, "lifetime_ps": 22, "percent_of_heat": 1.9}, {"branch": 3, "at": "q = (0, 1/5, 0)", "equivalent_wavevectors": 2, "frequency_cm-1": 56, "speed_km_per_s": 7.4, "lifetime_ps": 3.9, "percent_of_heat": 1.9}, {"branch": 2, "at": "q = (0, 1/5, 0)", "equivalent_wavevectors": 2, "frequency_cm-1": 25, "speed_km_per_s": 3.3, "lifetime_ps": 19, "percent_of_heat": 1.9}, {"branch": 1, "at": "q = (1/7, 0, 0)", "equivalent_wavevectors": 2, "frequency_cm-1": 22, "speed_km_per_s": 2.9, "lifetime_ps": 26, "percent_of_heat": 1.8}, {"branch": 2, "at": "q = (1/7, 1/5, −1/7)", "equivalent_wavevectors": 4, "frequency_cm-1": 39, "speed_km_per_s": 3.6, "lifetime_ps": 9.2, "percent_of_heat": 1.7}], "heat_capacity_weighted_anharmonic_linewidth_percent_of_frequency": 4.6, "cubic_forces_at_classical_thermal_displacements_percent_of_harmonic": 22, "four_phonon_percent_of_heat_carrying_phonons_scattering": 13, "tunnelling_percent_of_conductivity": 24}, "ground_state": {"method": "r²SCAN+U", "program": "dft", "energy_above_hull_meV_per_atom": 76, "magnetic_order": "antiferromagnetic"}, "notes_on_the_results": {"notes": ["The direction of the lowest principal value lies 31° from a.", "The conductivity would be 13% higher without four-phonon scattering, and 2% lower in the relaxation-time approximation.", "Our own correction for the longest sound waves, which phono3py's mesh samples poorly, gives 9% of the conductivity.", "The grains' walls are taken to scatter every phonon. The conductivity in grains includes 0.58 W/(m K) of tunnelling, which was calculated again with the walls' scattering added to the modes' widths. The values by axis within one grain include tunnelling.", "Tunnelling isn't calculated again for the mean values without four-phonon scattering and with one isotope of each element, but is held at 0.58 W/(m K).", "By the fitted force constants, the lowest optical mode at Γ is 62 cm⁻¹, with 77% of its kinetic energy on Sr and 15% on O; and the lowest mode of the waves that double the cell, at q = (1/2, 1/2, 1/2), is 48 cm⁻¹, with 59% of its kinetic energy on Sr and 28% on O (14% on O3). A mode can be low because its atoms are heavy, so these shares needn't show which atom is held most loosely.", "At 600 K its phonons are strongly damped. Heat then also shifts their frequencies, which is left out, and can change the value by a third or more.", "A separate calculation of its harmonic spectrum, by frozen waves, found no imaginary mode at its own wavevectors."]}, "run_times": {"this_property": ["Drawing of randomly displaced supercells: 2 s on 4 vCPUs (AMD EPYC).", "r²SCAN+U single point, 90 runs (spin-polarised): from 10 s (48 atoms, 12 k-points) to 1.9 min (80 atoms, 12 k-points) on 16 vCPUs, summing to 80 min.", "PBEsol+U single point (16 atoms, 48 k-points, spin-polarised): 23 s on 4 vCPUs (Intel Xeon).", "PBEsol+U single point, 2 runs (16 atoms, spin-polarised): 11 s (192 k-points) and 38 s (240 k-points) on 16 vCPUs.", "PBEsol+U relaxation (16 atoms, 100 k-points, spin-polarised, 6 steps): 23 s on 16 vCPUs (Intel Xeon).", "PBEsol+U single point with band energies, 3 runs (16 atoms, 192 k-points, spin-polarised): from 8 s (bands at 15 k-points) to 42 s (bands at 299 k-points) on 16 vCPUs (AMD EPYC), summing to 59 s.", "PBEsol+U DFPT permittivity and Born charges with their ground state (16 atoms, 120 k-points, further k-points of its own for the field's response, spin-polarised): 2.9 min on 16 vCPUs (Intel Xeon).", "phono3py and FourPhonon, phonon Boltzmann transport with three-phonon scattering and randomly sampled four-phonon processes, after a fit of force constants to given forces (16 atoms, 490 three-phonon q-points): 8.5 min on 16 vCPUs (AMD EPYC).", "Together these used 25 vCPU-hours."]}}